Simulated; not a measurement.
{"formula": "WPt14Cu", "space_group": "P4/mmm", "property": "relaxed structure and formation energy", "method": {"name": "r²SCAN", "program": "our DFT code", "known_error": "On alloys and other crystals with few anions or none in our tests, it missed measured formation enthalpies by 0.05 eV per atom and volumes by 1.5% on average. Its competing phases and elements may have used any of our builds. Put on one zero, their energies agreed within 0.13 meV per atom in nine of ten, but about one magnetic run in fifty ended in another state."}, "notes": ["A learned potential took the relaxation's first steps, and DFT finished it. No distortion of lower symmetry was looked for, except any that an order of spins or orbitals brings, so the crystal may be unstable against one.", "The values with spin–orbit coupling rest on a further run, with no atom moved. All the others leave it out. In our tests on six compounds, our DFT code and VASP differed by 0.01 eV per atom on average in the coupling's effect on the formation energy.", "The hull is built from a list of measured and predicted phases of these elements, in the same method. Most of those were relaxed by a learned potential and then loosely by DFT, which in a few left the potential's cell as it was.", "In our tests the cohesive energies of 22 transition metals missed by 0.4 eV per atom on average, and a compound carries its elements' errors in proportion.", "The states at the Fermi level are averaged over about 0.1 eV.", "A label such as Pt1 counts that element's sites, in the structure's order.", "The formation energy is relative to bcc W, fcc Pt and fcc Cu.", "Our list of phases has no other structure of this formula, so none was compared."], "structure": {"cell": {"a": 5.542, "c": 7.855}, "sites": [["W", "1a", 0, 0, 0], ["Pt", "1b", 0, 0, 0.5], ["Pt", "1d", 0.5, 0.5, 0.5], ["Pt", "2e", 0, 0.5, 0.5], ["Pt", "2f", 0, 0.5, 0], ["Pt", "8r", 0.249, 0.249, 0.2414], ["Cu", "1c", 0.5, 0.5, 0]], "relaxed_in": "r²SCAN", "before_relaxation": {"source": "a calculated one from the Alexandria database", "space_group": "P4/mmm", "cell": {"a": 5.626, "c": 7.825}, "sites": [["W", "1a", 0, 0, 0], ["Pt", "1b", 0, 0, 0.5], ["Pt", "1d", 0.5, 0.5, 0.5], ["Pt", "2e", 0, 0.5, 0.5], ["Pt", "2f", 0, 0.5, 0], ["Pt", "8r", 0.2489, 0.2489, 0.2421], ["Cu", "1c", 0.5, 0.5, 0]]}}, "values": {"formation_energy_eV_per_atom": -0.132, "energy_above_hull_meV_per_atom": 25, "cohesive_energy_eV_per_atom": 5.84, "band_gap_eV": 0.0, "states_at_fermi_level_per_eV_per_atom": 1.09, "unenhanced_sommerfeld_coefficient_mJ_per_K2_per_mol_of_atoms": 2.58, "density_g_per_cm3": 20.5, "volume_Å3_per_atom": 15.08, "magnetic_order": "none", "formation_energy_with_spin_orbit_eV_per_atom": -0.12, "band_gap_with_spin_orbit_eV": 0.0, "states_at_fermi_level_with_spin_orbit_per_eV_per_atom": 1.01, "dimensions_of_bonding": 3, "is_polar": false, "nearest_neighbours_Å": {"W–Pt": 2.72, "Pt–Cu": 2.73, "Pt–Pt": 2.73}, "neighbours": {"W": "12 Pt (8 at 2.72 and 4 at 2.77 Å) [cuboctahedron]", "Pt1, Pt2 and Pt3": "12 Pt at 2.77 to 2.83 Å [cuboctahedron]", "Pt4": "8 Pt at 2.73 Å, 2 W at 2.77 Å and 2 Cu at 2.77 Å [cuboctahedron]", "Pt5": "1 W at 2.72 Å, 10 Pt at 2.73 to 2.83 Å and 1 Cu at 2.73 Å [cuboctahedron]", "Cu": "12 Pt (8 at 2.73 and 4 at 2.77 Å) [cuboctahedron]"}, "shortest_distances_of_other_pairs_Å": {"W–Cu": 3.92}, "lowest_mixture_of_other_formulas": [{"formula": "WPt8", "space_group": "I4/mmm", "share_of_atoms": 0.562, "formation_energy_eV_per_atom": -0.208, "structure_is_from": "OQMD"}, {"formula": "Pt7Cu", "space_group": "Fm-3m", "share_of_atoms": 0.375, "formation_energy_eV_per_atom": -0.082, "structure_is_from": "the Materials Project"}, {"formula": "Pt3Cu", "space_group": "Cmmm", "share_of_atoms": 0.062, "formation_energy_eV_per_atom": -0.141, "structure_is_from": "Alexandria"}], "energy_above_that_mixture_meV_per_atom": 25}, "notes_on_the_results": {"notes": ["No lower state came from starting with parallel or opposed spins."]}, "run_times": {"relaxation_and_ground_state": ["The learned potential PET-MAD, first guess at the structure, which DFT may not use (16 atoms): 15 s on 4 vCPUs (Intel Xeon).", "Our DFT code, r²SCAN single point, 17 runs (16 atoms): from 15 s (36 k-points, spin-polarised) to 71 s (150 k-points, spin-polarised, light settings) on 4 vCPUs, summing to 9.2 min.", "Our DFT code, r²SCAN single point, 4 runs (16 atoms): from 19 s (150 k-points, spin-polarised, light settings) to 27 s (864 k-points) on 16 vCPUs (Intel Xeon), summing to 90 s.", "Our DFT code, r²SCAN relaxation, 2 runs (16 atoms): 7 s (150 k-points, 5 steps) and 38 s (864 k-points, 4 steps) on 16 vCPUs.", "Our DFT code, r²SCAN single point with band energies (16 atoms, 245 k-points, bands at 100 k-points): 28 s on 16 vCPUs (Intel Xeon).", "Our DFT code, r²SCAN single point with density of states (16 atoms, 72 k-points, 576-point k-mesh for the density of states): 22 s on 16 vCPUs (Intel Xeon).", "Our DFT code, r²SCAN+SOC single point with density of states (16 atoms, 72 k-points, 576-point k-mesh for the density of states): 22 s on 16 vCPUs (AMD EPYC).", "Together these used 93 vCPU-minutes."]}}